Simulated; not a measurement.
{"formula": "SrZn2In2", "space_group": "I4/mmm", "property": "orbital make-up of the electronic states", "method": {"name": "r²SCAN, with Löwdin's projections of the states", "program": "our DFT code", "known_error": "In our tests on 61 crystals, our DFT code and VASP agreed within 0.05 eV on a centre and 1 point on a share nine times in ten, but another choice of orbitals often changes a share by 10 to 60% of itself, and typically moves a centre by 0.1 eV, or by 0.3 for an early metal's d and 0.7 for a metal's p."}, "notes": ["Our DFT code projects the states on free atoms' orbitals, made orthogonal by Löwdin's method, and our own script averages over energy, so counts and shares are approximate.", "A shell's centre is the mean energy of the middle 80% of its filled states, over all its element's atoms, and its marks are the means around their 10% and 90% points. Its count includes its share of the bonds, so a formally empty shell has one too.", "In our tests against measurement (in arXiv:1505.05245 and arXiv:2007.11150), r²SCAN put the d states of Zn and Cd 1.6 to 3.2 eV too high.", "Energies are from the Fermi level, and states are counted down to −17 eV. A shell may have gaps between its marks, so its centre is a mean and needn't be a level. Weight in a distant band can pull a mark far out, and the centre too.", "Densities of states are of both spins, and are converged to about 5%, except beside narrow peaks and in dips. Those at the Fermi level are averaged over about 0.1 eV, so beside a steep edge they take in its tail.", "The rest of the states lies in shells that aren't named, such as most elements' outer s, or in no orbital, as between the atoms. Most metals' empty p shells aren't projected on, so their neighbours' counts and shares take in part of that weight.", "The empty d shell of Sr is projected on for the shares, and not for the counts.", "The d shell of Sr is wide enough to take in part of the neighbours' states, so its weight at the Fermi level can be too high.", "These states are calculated without spin–orbit coupling, which would split In 5p."], "structure": {"cell": {"a": 4.503, "c": 11.62}, "sites": [["Sr", "2a", 0, 0, 0], ["Zn", "4e", 0, 0, 0.3942], ["In", "4d", 0, 0.5, 0.25]], "relaxed_in": "r²SCAN", "starting_structure": "a calculated one from the Open Quantum Materials Database"}, "values": {"filled_shells": {"Zn 3d": {"electrons_per_atom": 10.0, "centre_eV": -7.45, "lower_mark_eV": -7.8, "upper_mark_eV": -7.1}, "In 5s": {"electrons_per_atom": 1.4, "centre_eV": -5.45, "lower_mark_eV": -8.6, "upper_mark_eV": -1.8}, "In 5p": {"electrons_per_atom": 2.8, "centre_eV": -2.69, "lower_mark_eV": -7.0, "upper_mark_eV": -0.5}}, "states_at_the_fermi_level_per_eV_per_atom": 0.36, "mean_states_per_eV_per_atom_in_ranges_from_the_fermi_level": {"−1.5 to 0 eV": 0.46, "−0.3 to 0 eV": 0.39, "0 to 0.3 eV": 0.35, "0 to 1.5 eV": 0.26}, "shares_at_the_fermi_level_percent": {"In 5p": 44, "Sr 4d": 27, "In 5s": 6, "Zn 3d": 1, "the rest": 22}, "states_at_the_fermi_level_per_eV_per_atom_of_its_element": {"Sr 4d": 0.48, "Zn 3d": 0.008, "In 5s": 0.058, "In 5p": 0.4}}, "ground_state": {"method": "r²SCAN", "program": "our DFT code", "energy_above_hull_meV_per_atom": 24, "magnetic_order": "none"}, "notes_on_the_results": {"notes": ["Within 1.5 eV of the Fermi level the density of states, per eV and atom and averaged over about 0.1 eV, is highest (0.58) at −1.15 eV. It stays above half of that from −2.78 to +0.47 eV, which reaches beyond those 1.5 eV. Within 1.5 eV of the Fermi level it is lowest (0.17) at +1.40 eV."]}, "run_times": {"this_property": ["Our DFT code, r²SCAN single point with density of states, 2 runs (5 atoms, 9×9×9 k-mesh, 16×16×16 k-mesh for the density of states): 12 s each on 16 vCPUs (AMD EPYC).", "Of these, the runs added for the analysis of the shells (methods run: r²SCAN) used 3.2 vCPU-minutes.", "Of these, the runs added for the analysis of the Fermi level (methods run: r²SCAN) used 3.2 vCPU-minutes.", "A calculation may also rest on runs that weren't added for it."]}}